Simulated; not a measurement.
{"fragment": "NH2NH", "formula": "H3N2", "covered_by": "PhEt*, 3 in the cell, or 1.8 a nm²", "abbreviations": {"PhEt": "ethylbenzene, C8H10"}, "face": "Ru(10-15)", "about": "Part of a network of reactions for the thermal atomic layer deposition of Ru on itself. The slab was cut from the crystal at rev-vdW-DF2's lattice (a = 2.711, c = 4.276 Å), and is 7.2 Å thick, with its lowest 50% of atoms held. It has narrow (0001) terraces, between steps of both close-packed sorts. In rev-vdW-DF2's tests of this slab with Cl, CO and an adatom, a finer k-mesh than the energies' moved an energy of adsorption by up to 0.01 eV (0.6%), a wider cell (where the site was the same) by 0.01 eV (0.6%), and more held layers by 0.13 eV (7.0%), where the percentages are of those energies' mean size.", "method": "Plane-wave PAW DFT in our DFT code. rev-vdW-DF2 made the structures and vibrations, from starts that learned potentials proposed, and r²SCAN+rVV10, optB88-vdW and RPBE are single points on those structures. optB88-vdW is close kin to rev-vdW-DF2, so their agreement shows little. RPBE has no dispersion, so it binds large fragments too weakly, to the slab and to each other. A star marks what is adsorbed. Energies are electronic, with no zero-point energy unless they say so. PET-MAD ran with D3 dispersion. The slab is Ru100, with its lowest 50 atoms held, in a cell of 1.69 nm² by 25 Å, with a dipole correction. Its k-mesh is 2×2 shifted for structures and 2×2 shifted for energies, which are extrapolated from a Gaussian smearing of 0.2 eV. Each energy had a search for lower electronic states. rev-vdW-DF2's also tested for a magnet, and the other methods have spin only where it found one. In a bond or a structure the slab's atoms are marked (s) and the layer's (l), and z is from the slab's highest atom under the layer alone. Atoms count as bonded within 1.22 times the sum of their covalent radii plus 0.1 Å, and hollows of different stacking aren't told apart. Wavenumbers are with the slab held still, so by the reduced mass the stretch of a bond to one of its atoms is too low, by up to about half where that atom is much the lighter. The layer is held still too, so the stretch of a heavy atom's bond to one of its light atoms can be several times too low. The layer's copies are spectators, and whatever the equation names is added to them. Every structure has that same count, which stay whole on the slab but are arranged anew, and its energy is taken against the layer alone, as its own search arranged it, which needn't be the lowest way. What is added can squeeze the spectators into the rest of a small cell, which can cost more than on a wide face at this coverage. Only a metal atom that is added, bare or in a complex, may bond to spectators, and not if one of its ligands is their like. Any other bond to one counts as another species, and so as another step. Whether such a layer would form, or last at a process's temperature, isn't tested here.", "the_layer_alone_in_rev-vdW-DF2": {"copies_by_their_bonds": {"C to 1 Ru (×6)": 2, "C to 1 Ru (×5)": 1}}, "known_errors": ["Against 9 binding energies of H, O and small molecules on Ru, Rh and Ir, derived from measurements, the mean absolute error was 0.33 eV (29% of the mean size) in rev-vdW-DF2, 0.49 (43%) in r²SCAN+rVV10, 0.33 (29%) in optB88-vdW and 0.29 (25%) in RPBE. In rev-vdW-DF2, all of them were too strong. RPBE's error is mostly that of NH₃ and two alkanes, which it binds too weakly or not at all. In rev-vdW-DF2, 7 differences between them of over 0.2 eV (0.61 on average) were 25% off, and 100% had the right sign. So rev-vdW-DF2 missed our pass mark (0.2 eV and 25%, with differences under 50% off and 85% right in sign). Trends between faces are barely tested. No measured case had a halogen, a precursor or a large ligand, or was on Mo or a compound.", "That check is of clean faces. Among spectators only two values were checked, water's binding among O on Ru and CO's barrier to burning among O on Rh (with 0.44 of a layer, against the measured 0.5), and the mean absolute error was 0.18 eV (20% of the mean size) in rev-vdW-DF2, 0.33 (37%) in r²SCAN+rVV10, 0.18 (21%) in optB88-vdW and 0.27 (30%) in RPBE. These are too few for a pass.", "A lower arrangement may exist. A fragment that is no step's reactant has seldom had such a start.", "Of 161 random states and tops on covered faces, a search twice as long from another seed found one lower by over 0.1 eV for 29 (18%), by 1.12 eV at most, and only a higher one for 25. It found one for 1 of the 2 that had none.", "In 14 random cases with no spin in the narrower cells, VASP's r²SCAN+rVV10 gave the saddles' heights over their two ends within 0.008 eV of this program's on average (1.0% of their mean size), and 0.04 eV at worst."], "search": "The learned potential PET-MAD relaxed 66 starts, and then 32 changes to the lowest. Some were set aside, as it bonded to a spectator (2 starts). Another learned potential relaxed the lowest again. DFT relaxed 4 of the proposed structures.", "reaction": "2 NH3(g) → NH2NH* + 1.5 H2(g)", "its_energy_eV": {"covered": {"rev-vdW-DF2": 0.3, "r²SCAN+rVV10": 0.32, "optB88-vdW": 0.31, "RPBE": 1.33, "range": "1.03 eV, 182% of their mean size (0.02 eV without RPBE)", "signs": "agree"}, "clean": {"rev-vdW-DF2": -0.06, "r²SCAN+rVV10": -0.06, "optB88-vdW": -0.03, "RPBE": 0.94}}, "rise_from_the_clean_face_eV": {"rev-vdW-DF2": 0.36, "r²SCAN+rVV10": 0.38, "optB88-vdW": 0.33, "RPBE": 0.39, "range": "0.06 eV, 16% of their mean size (0.05 eV without RPBE)", "signs": "agree"}, "in_rev-vdW-DF2": {"bonded": "N to 2 Ru; N to 1 Ru", "bonded_on_the_clean_face": "N to 2 Ru; N to 1 Ru", "bonds_to_the_slab_Å": {"N1–Ru(s)": [2.14, 2.14], "N3–Ru(s)": [2.17]}, "own_bonds_Å": {"N1–H2": 1.03, "N1–N3": 1.45, "N3–H4": 1.03, "N3–H5": 1.03}, "bader_charge_e": -0.35, "bader_charges_e": {"N1": -0.71, "H2": 0.33, "N3": -0.69, "H4": 0.36, "H5": 0.36}, "work_function_eV": {"the_layer_alone": 3.6, "with_it": 3.32}, "wavenumbers_cm-1": "168 217 329 374 458 590 682 869 1010 1184 1283 1553 3249 3255 3346", "to_the_nearest_spectators_Å": ["H2–H(l) 2.10", "N1–H(l) 2.56", "H5–H(l) 3.17"], "structure_Å": "N1 0.00 0.00 1.22; H2 0.29 0.72 1.90; N3 0.10 -1.33 1.79; H4 1.07 -1.55 2.07; H5 -0.54 -1.46 2.58; Ru(s) 0.74 -0.04 -0.79; Ru(s) -1.70 0.10 -0.08; Ru(s) -0.45 -2.30 -0.08; H(l) -1.15 2.24 2.13; H(l) 2.51 0.51 1.18; H(l) -2.67 -3.50 1.43"}, "notes": ["Some of the clean face's values are from a cell of another width."], "run_times": ["a search for a fragment's layers with the learned potential PET-MAD (190 atoms): 4,506 s on 16 vCPUs (AMD EPYC).", "anneals by molecular dynamics, and relaxations with a learned potential, and not DFT (154 atoms): 36 s on one shared H100.", "relaxations with a learned potential, and not DFT, 2 runs (154 to 159 atoms): 2 s each on one shared H100.", "rev-vdW-DF2 relaxation of a slab in our DFT code, 8 runs (154 to 159 atoms): 622 to 1,366 s each on 16 vCPUs (AMD EPYC, Intel Xeon).", "rev-vdW-DF2 single point on a slab in our DFT code, with a search for lower electronic states, 4 runs (154 to 159 atoms): 62 to 994 s each on 16 vCPUs (AMD EPYC).", "a search for a fragment's poses with the learned potential PET-MAD (105 atoms): 192 s on 16 vCPUs (Intel Xeon).", "a search for a fragment's poses among spectators with the learned potential PET-MAD (159 atoms): 1,557 s on 16 vCPUs (Intel Xeon).", "r²SCAN+rVV10 single point on a slab in our DFT code, with a search for lower electronic states, 2 runs (154 to 159 atoms): 352 to 461 s each on 16 vCPUs (AMD EPYC).", "optB88-vdW single point on a slab in our DFT code, with a search for lower electronic states, 2 runs (154 to 159 atoms): 83 to 121 s each on 16 vCPUs (AMD EPYC).", "RPBE single point on a slab in our DFT code, with a search for lower electronic states, 2 runs (154 to 159 atoms): 196 to 254 s each on 16 vCPUs (Intel Xeon).", "rev-vdW-DF2 force constants of an adsorbate by finite differences in our DFT code (159 atoms): 2,342 s on 16 vCPUs (Intel Xeon)."]}